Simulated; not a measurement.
{"formula": "TaMn4Al", "space_group": "F-43m", "property": "plasma frequency and Fermi velocity", "method": {"name": "r²SCAN", "program": "The DFT code and BoltzTraP2 26.3.1", "known_error": "In our tests on 28 metals, its plasma frequencies missed the measured ones by 13% in the median and were mostly too high, most of all in the magnets Fe and FeSn, at 1.7 and 2.6 times the measured."}, "notes": ["BoltzTraP2 interpolated the bands from 135 irreducible k-points. The sums over the Fermi surface are at 300 K, without spin–orbit coupling, averaged over magnetic domains. The plasma frequency is Drude's, unscreened. All electrons are taken to have one mean free path λ, which isn't calculated. Correlations that make electrons heavier are left out.", "These are the figures of the magnetic order that is given, and can change much with that order.", "The remaining notes are on the crystal's structure and ground state.", "r²SCAN can give a metal moments that are too large, or that the real one lacks, and can choose the wrong order."], "caution": "The crystal's structure or ground state is in some doubt; see the notes after the results.", "values": {"plasma_frequency_eV": 2.59, "rms_fermi_velocity_1e5_m_per_s": 2.11, "resistivity_times_mean_free_path_1e-16_ohm_m2": 16.6}, "structure": {"cell": {"a": 6.827}, "sites": [["Ta", "4a", 0, 0, 0], ["Mn", "16e", 0.6237, 0.6237, 0.6237], ["Al", "4c", 0.25, 0.25, 0.25]], "relaxed_in": "r²SCAN", "starting_structure": "a calculated one from the Alexandria database"}, "ground_state": {"method": "r²SCAN", "program": "dft", "energy_above_hull_meV_per_atom": 87, "magnetic_order": "antiferromagnetic"}, "notes_on_the_results": {"notes": ["On their own k-mesh, these sums have 0.76 states per eV and atom at the Fermi level.", "The remaining notes are on the crystal's structure and ground state.", "In its magnetic order, a distortion strains the crystal by up to 0.8% and shifts atoms by up to 0.03 Å, which is averaged out in the structure that is given."]}, "run_times": {"this_property": ["r²SCAN single point with band energies, 3 runs (12 atoms, 500 k-points, spin-polarised): from 21 s (bands at 60 k-points) to 51 s (bands at 320 k-points) on 16 vCPUs (AMD EPYC), summing to 99 s.", "BoltzTraP2, band interpolation and Boltzmann transport, 2 runs (12 atoms): 4 s (14 bands, 60 irreducible k-points) and 5 s (16 bands, 135 irreducible k-points) on 4 vCPUs (AMD EPYC).", "Together these used 27 vCPU-minutes."]}}